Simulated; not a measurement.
{"fragment": "CH3CH(CH3)NCCHNC(CH)CH3", "formula": "C8H12N2", "face": "CoAl(110)", "about": "Part of a network of reactions for the thermal atomic layer deposition of CoAl on itself. The slab was cut from the crystal at rev-vdW-DF2's lattice (a = 2.839 Å), and is 6.2 Å thick, with its lowest 50% of atoms held and Al and Co outermost. It's the face that NiAl and RhAl have lowest in rev-vdW-DF2, and its surface energy is 5% above that of CoAl's own lowest, (210), at the middle of the film's range of chemical potentials. In rev-vdW-DF2's tests of this slab with Cl, CO and an adatom, a finer k-mesh than the energies' moved an energy of adsorption by up to 0.02 eV (0.8%), a wider cell (where the site was the same) by 0.006 eV (0.3%), and more held layers by 0.04 eV (1.9%), where the percentages are of those energies' mean size. The clean slab has no moment in rev-vdW-DF2, but r²SCAN+rVV10 has a magnetic state that is 41 meV an atom lower, which isn't used.", "method": "Plane-wave PAW DFT. rev-vdW-DF2 made the structures and vibrations, from starts that learned potentials proposed, and r²SCAN+rVV10, optB88-vdW and RPBE are single points on those structures. optB88-vdW is close kin to rev-vdW-DF2, so their agreement shows little, and RPBE has no dispersion, so it binds large fragments too weakly. A star marks what is adsorbed. Each fragment is alone in its cell on a clean face, where a film that grows is crowded and rough. Energies are electronic, with no zero-point energy unless they say so. The slab is Al56Co56, with its lowest 56 atoms held, in a cell of 1.60 nm² by 25 Å, with a dipole correction. Its k-mesh is 2×2 shifted for structures and 2×2 shifted for energies, which are extrapolated from a Gaussian smearing of 0.2 eV. Each energy had a search for lower electronic states. rev-vdW-DF2's also tested for a magnet, and the other methods have spin only where it found one. Free molecules and solids were relaxed in rev-vdW-DF2 too, in cells and meshes of their own, and each method has one cutoff for them and the slab. Atoms count as bonded within 1.22 times the sum of their covalent radii plus 0.1 Å, and hollows of different stacking aren't told apart. Wavenumbers are with the slab held still, so by the reduced mass the stretch of a bond to one of its atoms is too low, by up to about half where that atom is much the lighter.", "search": "The learned potential PET-MAD relaxed 112 starts, which were made by docking it at random sites. It then tried 96 changes to the lowest. Another learned potential relaxed 144 more starts. DFT relaxed 4 of the proposed structures.", "known_errors": ["Against 9 binding energies of H, O and small molecules on Ru, Rh and Ir, derived from measurements, the mean absolute error was 0.33 eV (29% of the mean size) in rev-vdW-DF2, 0.49 (43%) in r²SCAN+rVV10, 0.33 (29%) in optB88-vdW and 0.29 (25%) in RPBE. In rev-vdW-DF2, all of them were too strong. RPBE's error is mostly that of NH₃ and two alkanes, which it binds too weakly or not at all. In rev-vdW-DF2, 7 differences between them of over 0.2 eV (0.61 on average) were 25% off, and 100% had the right sign. So rev-vdW-DF2 missed our pass mark (0.2 eV and 25%, with differences under 50% off and 85% right in sign). Trends between faces are barely tested. No measured case had a halogen, a precursor or a large ligand, or was on Mo or a compound.", "A random 75 early fragments were searched again, about three times as hard and from another seed. In rev-vdW-DF2 that found a state over 0.1 eV lower (3% of a mean formation energy) in 6 of them, by at most 0.8 eV. The larger ones among them had had about 50 to 65 starts on PET-MAD, where later ones have 112."], "first_starts_that_became_something_else_on_PET-MAD": {"cyclo[C(CH3)CHC(NCH(CH3)2)CHN]*": 5, "CH3CH(CH3)NCCHNC(C)CH3* + H*": 1}, "formation_energy_eV": {"reaction": "8 CH4(g) + 2 NH3(g) → CH3CH(CH3)NCCHNC(CH)CH3* + 13 H2(g)", "rev-vdW-DF2": 6.4, "r²SCAN+rVV10": 7.29, "optB88-vdW": 6.39, "RPBE": 9.91, "range": "3.52 eV, 47% of their mean size (0.90 eV without RPBE)", "signs": "agree"}, "in_rev-vdW-DF2": {"bonded": "C to 1 Al and 2 Co (×2); C to 1 Co; N to 1 Al; C to 1 Al; N to 1 Al and 1 Co", "bonds_to_the_slab_Å": {"C1–Co(s)": [1.94, 2.09], "C1–Al(s)": [2.26], "C3–Co(s)": [2.13], "N8–Al(s)": [1.99], "C9–Al(s)": [2.42], "C11–Co(s)": [1.88, 2.33], "C11–Al(s)": [2.33], "N12–Al(s)": [2.03], "N12–Co(s)": [2.05]}, "own_bonds_Å": {"C1–C3": 1.44, "C3–C4": 1.5, "C3–N8": 1.39, "N8–C9": 1.38, "C9–C11": 1.43, "C11–N12": 1.4, "N12–C13": 1.49, "C13–C15": 1.52, "C13–C19": 1.53}, "bader_charge_e": -2.22, "bader_charges_e": {"C1": -0.58, "C3": 0.32, "C4": 0.03, "N8": -1.39, "C9": 0.25, "C11": -0.04, "N12": -1.25, "C13": 0.33, "C15": 0.0, "C19": 0.02}, "work_function_eV": {"clean": 5.01, "with_it": 4.17}, "d_band_centre_of_the_bonded_atoms_when_clean_eV": -0.72, "largest_move_of_a_slab_atom_Å": 0.26, "poses_and_their_eV_above_it_on_the_structures_mesh": [["C to 1 Al and 2 Co (×2); C to 1 Co; N to 1 Al; C to 1 Al; N to 1 Al and 1 Co", 0.0], ["C to 1 Al and 2 Co (×2); C to 1 Co; N to 1 Al; C to 1 Al; N to 1 Al and 1 Co", 0.03]], "structure_Å": "C1 0.00 0.00 1.39; H2 0.67 -0.64 2.00; C3 -1.30 0.00 2.01; C4 -1.63 -0.85 3.21; H5 -2.60 -1.35 3.09; H6 -0.86 -1.62 3.35; H7 -1.67 -0.22 4.12; N8 -2.19 0.97 1.60; C9 -3.48 1.10 2.07; H10 -3.77 0.54 2.96; C11 -4.37 1.91 1.30; N12 -5.71 2.17 1.62; C13 -6.18 1.89 3.00; H14 -5.84 0.88 3.27; C15 -7.69 1.92 3.10; H16 -8.10 2.89 2.76; H17 -8.00 1.78 4.15; H18 -8.15 1.11 2.51; C19 -5.55 2.93 3.94; H20 -4.45 2.95 3.85; H21 -5.93 3.93 3.70; H22 -5.80 2.70 4.99; Al(s) 0.88 -1.49 -0.07; Co(s) 0.71 1.03 -0.09; Co(s) -1.41 -0.61 -0.03; Al(s) -1.58 2.01 0.02; Al(s) -3.80 0.16 -0.14; Co(s) -6.05 1.08 -0.09; Co(s) -3.89 2.77 -0.31; Al(s) -6.21 3.57 0.24"}, "doubts": ["Some of these results are doubtful; see the notes after them."], "notes_on_the_results": {"doubts": ["It had the program's warning on its electronic state: unconfirmed nonmagnetic state."]}, "run_times": ["a search for a fragment's poses with the learned potential PET-MAD (134 atoms): 888 s on 16 vCPUs (AMD EPYC).", "relaxations with a learned potential, and not DFT (134 atoms): 28 s on one shared H100.", "rev-vdW-DF2 relaxation of a slab, 5 runs (112 to 134 atoms): 90 to 875 s each on 16 vCPUs (AMD EPYC, Intel Xeon).", "rev-vdW-DF2 single point on a slab, with a search for lower electronic states, 3 runs (112 to 134 atoms): 39 to 3,179 s each on 16 vCPUs (AMD EPYC, Intel Xeon).", "r²SCAN+rVV10 single point on a slab, with a search for lower electronic states, 2 runs (112 to 134 atoms): 229 to 1,028 s each on 16 vCPUs (AMD EPYC, Intel Xeon).", "optB88-vdW single point on a slab, with a search for lower electronic states, 2 runs (112 to 134 atoms): 39 to 59 s each on 16 vCPUs (AMD EPYC).", "RPBE single point on a slab, with a search for lower electronic states, 2 runs (112 to 134 atoms): 33 to 37 s each on 16 vCPUs (AMD EPYC).", "rev-vdW-DF2 force constants of an adsorbate by finite differences in the DFT code, 4 runs (134 atoms): 631 to 2,132 s each on 16 vCPUs (AMD EPYC, Intel Xeon)."]}